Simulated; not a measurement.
{"series": "Core levels after adsorption of NF3 on bare oxides", "what_changes": "the oxide", "about": "These values are gathered from the members' own records, and the series may have further members that aren't given here. A pair of members is compared in the methods that have both. The methods disagree on it if two put it in opposite orders, each by more than any stated margin, and it's otherwise too close to tell if one is within that margin. Signs are counted likewise. A percentage is null where the mean size is within the margin. Agreement between methods doesn't show that they're right.", "quantities": [{"quantity": "shift from the substrate's own line, of a surface atom that the species has changed, in eV", "methods_and_checks": ["Plane-wave PAW DFT in VASP 6.6.1, as the difference of total energies with and without a core hole, corrected on a surface for the hole's periodic images. Each functional takes the same structure, which r²SCAN+rVV10 in our DFT code relaxed, mostly from a learned potential's proposal. Each element's binding energies are tied to one measured line, so the functionals' agreement on their size shows little, and it's their changes between members that test them. The runs have a frozen core, and on our test molecules r²SCAN's 2p shifts of Al, Si, P and S were on average 6 to 7% larger than all-electron PySCF's, by up to 0.6 eV, and some metals' were off by as large a share or more. A small shift whose initial- and final-state parts nearly cancel can be off by a larger one. A member with unlike atoms of an element gives the sort that its note names. Unless the quantity names an element, that atom can be of another element from one member to the next, as the one that binds comes first. Outside metals each face has its own zero, its vacuum level, so a change of binding energy between faces includes that of their potentials, and spectra wouldn't show it as it stands. Members can differ in their site and coverage, and their own records have the known errors."], "members": [{"member": "bare α-Al₂O₃(0001)", "note": "2p3/2 of surface Al bonded to 3 O, and to N of the species; its sort is unchecked against measurements", "r²SCAN": 0.16, "HSE06": 0.24, "PBEsol": 0.23}, {"member": "bare anatase TiO₂(101)", "note": "2p3/2 of surface Ti bonded to 5 O, and to N of the species; its sort is unchecked against measurements", "r²SCAN": -0.08, "HSE06": -0.13, "PBEsol": -0.07}, {"member": "bare monoclinic ZrO₂(-111)", "note": "3d5/2 of surface Zr bonded to 6 O, and to N of the species; its sort is unchecked against measurements", "r²SCAN": 0.04, "HSE06": 0.06, "PBEsol": 0.03}, {"member": "bare monoclinic HfO₂(-111)", "note": "4f7/2 of surface Hf bonded to 6 O, and to N of the species; its sort is unchecked against measurements", "r²SCAN": 0.26, "HSE06": 0.3, "PBEsol": 0.24}], "agreement": {"margin": 0.1, "all methods": {"on_each_member's_sign": {"agree": 2, "disagree": 0, "too_close_to_tell": 2}, "on_each_pair's_order": {"agree": 4, "disagree": 0, "too_close_to_tell": 2}}, "HSE06 against r²SCAN": {"on_each_member's_sign": {"agree": 2, "disagree": 0, "too_close_to_tell": 2}, "on_each_pair's_order": {"agree": 5, "disagree": 0}, "mean_difference": 0.0225, "mean_absolute_difference_as_percent_of_the_mean_size": 35.2, "mean_absolute_difference_in_changes_between_members_as_percent_of_their_mean_size": 36.0}, "PBEsol against r²SCAN": {"on_each_member's_sign": {"agree": 2, "disagree": 0, "too_close_to_tell": 2}, "on_each_pair's_order": {"agree": 4, "disagree": 0, "too_close_to_tell": 2}, "mean_difference": 0.0125, "mean_absolute_difference_as_percent_of_the_mean_size": 20.4, "mean_absolute_difference_in_changes_between_members_as_percent_of_their_mean_size": 25.4}}}, {"quantity": "N 1s binding energy from the clean face's vacuum level, in eV", "methods_and_checks": ["Plane-wave PAW DFT in VASP 6.6.1, as the difference of total energies with and without a core hole, corrected on a surface for the hole's periodic images. Each functional takes the same structure, which r²SCAN+rVV10 in our DFT code relaxed, mostly from a learned potential's proposal. Each element's binding energies are tied to one measured line, so the functionals' agreement on their size shows little, and it's their changes between members that test them. The runs have a frozen core, and on our test molecules r²SCAN's 2p shifts of Al, Si, P and S were on average 6 to 7% larger than all-electron PySCF's, by up to 0.6 eV, and some metals' were off by as large a share or more. A small shift whose initial- and final-state parts nearly cancel can be off by a larger one. A member with unlike atoms of an element gives the sort that its note names. Unless the quantity names an element, that atom can be of another element from one member to the next, as the one that binds comes first. Outside metals each face has its own zero, its vacuum level, so a change of binding energy between faces includes that of their potentials, and spectra wouldn't show it as it stands. Members can differ in their site and coverage, and their own records have the known errors."], "members": [{"member": "bare anatase TiO₂(101)", "note": "1s of N in NF3, bonded to 3 F, and to Ti of the surface; its own record has a doubt; its sort is unchecked against measurements. Its energy was slow to settle, probably as electrons drifted into a level that the hole pulls down, so every functional's value may include some or all of that transfer.", "HSE06": 413.73, "PBEsol": 413.03}, {"member": "bare monoclinic HfO₂(-111)", "note": "1s of N in NF3, bonded to 3 F, and to Hf of the surface; its own record has a doubt; its sort is unchecked against measurements. Its energy was slow to settle, probably as electrons drifted into a level that the hole pulls down, so every functional's value may include some or all of that transfer.", "r²SCAN": 412.75, "PBEsol": 412.5}]}, {"quantity": "shift from free NF3's N bonded to 3 F, in eV", "methods_and_checks": ["Plane-wave PAW DFT in VASP 6.6.1, as the difference of total energies with and without a core hole, corrected on a surface for the hole's periodic images. Each functional takes the same structure, which r²SCAN+rVV10 in our DFT code relaxed, mostly from a learned potential's proposal. Each element's binding energies are tied to one measured line, so the functionals' agreement on their size shows little, and it's their changes between members that test them. The runs have a frozen core, and on our test molecules r²SCAN's 2p shifts of Al, Si, P and S were on average 6 to 7% larger than all-electron PySCF's, by up to 0.6 eV, and some metals' were off by as large a share or more. A small shift whose initial- and final-state parts nearly cancel can be off by a larger one. A member with unlike atoms of an element gives the sort that its note names. Unless the quantity names an element, that atom can be of another element from one member to the next, as the one that binds comes first. Outside metals each face has its own zero, its vacuum level, so a change of binding energy between faces includes that of their potentials, and spectra wouldn't show it as it stands. Members can differ in their site and coverage, and their own records have the known errors."], "members": [{"member": "bare anatase TiO₂(101)", "note": "1s of N in NF3, bonded to 3 F, and to Ti of the surface; counted from free NF3's N bonded to 3 F; its own record has a doubt; its sort is unchecked against measurements. Its energy was slow to settle, probably as electrons drifted into a level that the hole pulls down, so every functional's value may include some or all of that transfer.", "HSE06": -0.79, "PBEsol": -1.1}, {"member": "bare monoclinic HfO₂(-111)", "note": "1s of N in NF3, bonded to 3 F, and to Hf of the surface; counted from free NF3's N bonded to 3 F; its own record has a doubt; its sort is unchecked against measurements. Its energy was slow to settle, probably as electrons drifted into a level that the hole pulls down, so every functional's value may include some or all of that transfer.", "r²SCAN": -1.46, "PBEsol": -1.63}]}, {"quantity": "F 1s binding energy from the clean face's vacuum level, in eV", "methods_and_checks": ["Plane-wave PAW DFT in VASP 6.6.1, as the difference of total energies with and without a core hole, corrected on a surface for the hole's periodic images. Each functional takes the same structure, which r²SCAN+rVV10 in our DFT code relaxed, mostly from a learned potential's proposal. Each element's binding energies are tied to one measured line, so the functionals' agreement on their size shows little, and it's their changes between members that test them. The runs have a frozen core, and on our test molecules r²SCAN's 2p shifts of Al, Si, P and S were on average 6 to 7% larger than all-electron PySCF's, by up to 0.6 eV, and some metals' were off by as large a share or more. A small shift whose initial- and final-state parts nearly cancel can be off by a larger one. A member with unlike atoms of an element gives the sort that its note names. Unless the quantity names an element, that atom can be of another element from one member to the next, as the one that binds comes first. Outside metals each face has its own zero, its vacuum level, so a change of binding energy between faces includes that of their potentials, and spectra wouldn't show it as it stands. Members can differ in their site and coverage, and their own records have the known errors."], "members": [{"member": "bare anatase TiO₂(101)", "note": "1s of F in NF3, bonded to N; its own record has a doubt; its sort is unchecked against measurements. Its energy was slow to settle, probably as electrons drifted into a level that the hole pulls down, so every functional's value may include some or all of that transfer.", "HSE06": 694.16, "PBEsol": 693.84}, {"member": "bare monoclinic ZrO₂(-111)", "note": "1s of F in NF3, bonded to N; its own record has a doubt; its sort is unchecked against measurements. Its energy was slow to settle, probably as electrons drifted into a level that the hole pulls down, so every functional's value may include some or all of that transfer.", "HSE06": 694.06, "PBEsol": 693.71}, {"member": "bare monoclinic HfO₂(-111)", "note": "1s of F in NF3, bonded to N; its own record has a doubt; its sort is unchecked against measurements. Its energy was slow to settle, probably as electrons drifted into a level that the hole pulls down, so every functional's value may include some or all of that transfer.", "HSE06": 694.07, "PBEsol": 693.77}]}, {"quantity": "shift from free NF3's F bonded to N, in eV", "methods_and_checks": ["Plane-wave PAW DFT in VASP 6.6.1, as the difference of total energies with and without a core hole, corrected on a surface for the hole's periodic images. Each functional takes the same structure, which r²SCAN+rVV10 in our DFT code relaxed, mostly from a learned potential's proposal. Each element's binding energies are tied to one measured line, so the functionals' agreement on their size shows little, and it's their changes between members that test them. The runs have a frozen core, and on our test molecules r²SCAN's 2p shifts of Al, Si, P and S were on average 6 to 7% larger than all-electron PySCF's, by up to 0.6 eV, and some metals' were off by as large a share or more. A small shift whose initial- and final-state parts nearly cancel can be off by a larger one. A member with unlike atoms of an element gives the sort that its note names. Unless the quantity names an element, that atom can be of another element from one member to the next, as the one that binds comes first. Outside metals each face has its own zero, its vacuum level, so a change of binding energy between faces includes that of their potentials, and spectra wouldn't show it as it stands. Members can differ in their site and coverage, and their own records have the known errors."], "members": [{"member": "bare anatase TiO₂(101)", "note": "1s of F in NF3, bonded to N; counted from free NF3's F bonded to N; its own record has a doubt; its sort is unchecked against measurements. Its energy was slow to settle, probably as electrons drifted into a level that the hole pulls down, so every functional's value may include some or all of that transfer.", "HSE06": -0.69, "PBEsol": -0.93}, {"member": "bare monoclinic ZrO₂(-111)", "note": "1s of F in NF3, bonded to N; counted from free NF3's F bonded to N; its own record has a doubt; its sort is unchecked against measurements. Its energy was slow to settle, probably as electrons drifted into a level that the hole pulls down, so every functional's value may include some or all of that transfer.", "HSE06": -0.79, "PBEsol": -1.06}, {"member": "bare monoclinic HfO₂(-111)", "note": "1s of F in NF3, bonded to N; counted from free NF3's F bonded to N; its own record has a doubt; its sort is unchecked against measurements. Its energy was slow to settle, probably as electrons drifted into a level that the hole pulls down, so every functional's value may include some or all of that transfer.", "HSE06": -0.78}]}]}